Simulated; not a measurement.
{"subject": "Diffusion of one Co adatom at a B step (with a triangular microfacet) of Pt(111)", "series": ["Adatoms at a B step (with a triangular microfacet) of Pt(111), in which the adatom changes", "Co adatoms at a B step (with a triangular microfacet) of metals' close-packed faces, in which the substrate's metal changes"], "substrate": "The cell has Pt₉₆ and one adatom, in 11.08 × 13.00 Å at 90°, and is 25.1 Å high. It was cut from the fcc crystal (a = 3.918 Å in PBEsol), with close-packed rows along x, and its lowest 48 atoms are held. The slab is the vicinal (3 3 2) face, whose straight steps have no kinks and lie only five or six rows apart. The clean slab was relaxed in each semilocal method, also from one random shake, which found nothing lower by over 0.02 eV. No other reconstruction was tried, whatever the real face does.", "method": {"PBEsol": "Plane-wave PAW in the DFT code, with a cutoff of 420 eV (the middle of a smooth one), 3 × 3 k-points centred on Γ, Gaussian smearing of 0.15 eV extrapolated to zero, and a dipole correction. Spin is collinear, with a free moment. Each site and saddle is converged to 0.03 eV/Å on DFT's own forces, and each saddle's DFT curvature along its path is negative or nearly zero, unless a doubt says otherwise. Forces had an SCF tolerance of 1e-6 eV an atom, which is looser than the default. Each energy had the default, and the program's search for lower electronic states. In a magnetic slab that search keeps the order of the slab's moments.", "r²SCAN+rVV10": "Converged in the same way at its own lattice constant (+0.2%), with a cutoff of 570 eV. Its points began at PBEsol's, and it had no search of its own for other sites or paths.", "RPBE": "Converged in the same way at its own lattice constant (+1.9%), with a cutoff of 420 eV. Its points began at PBEsol's, and it had no search of its own for other sites or paths.", "search": "The learned potential PET-OMat-S v1.0.0, corrected to this case's 41 PBEsol points, proposed the structures. From 18 unlike places it found 8 sites and traced 3 paths between sites, and 3 exchanges with one surface atom, of which DFT followed the lowest if it came within about 0.6 eV of the hops. Every energy here is DFT's, but which sites a saddle joins, and the stability of each point in other directions, rest on that corrected potential.", "left_out": "The energies have no zero-point or thermal part, and no spin–orbit coupling. The cell is neutral, and the surface has no defects but those named."}, "known_errors": ["Against 5 measured barriers along steps, r²SCAN+rVV10's median error is 35% (0.27 eV), and against 10 measured Ehrlich–Schwoebel barriers it is 0.15 eV (120% of their mean size), with 0.68 eV the worst. PBEsol's are 39% and 136%, and RPBE's 30% and 98%. Always guessing the median measured value would err by 18% and 0.05 eV (44%), so both miss our marks. It was noticed afterwards that one measured descent probably counts from a trap at the step's brink. Counted so, r²SCAN+rVV10's median error falls to 0.10 eV (85%), which still misses. Real steps have kinks, at which descent can be easier. On flat faces, mostly of metals, r²SCAN+rVV10's barriers have a median error of 26% against 87 measurements, which misses our mark of 20%.", "Against 26 measured adsorption energies of metal atoms, nearly all on metals, r²SCAN+rVV10's median error is 26% (0.53 eV; always guessing the measured median gives 15%), and it binds too strongly in 21. That misses our mark of 10%.", "A harder search from other starts, begun on another potential, was made for 7 random cases of this sort (1 slower one had not ended, and may do worse). It changed none of 27 barriers by over 0.03 eV, and 1 more had a value in only one of the searches. Rearranged structures are only met by chance, and it met one over 0.1 eV below the usual search's lowest in none of those cases.", "In 4 random cases at steps, one more layer with a finer k-mesh and more vacuum changed barriers by a mean of 0.02 eV (4% of their mean size) and at most 0.05 eV, and adsorption energies by a mean of 0.01 eV (1% or less of their mean size) and at most 0.01 eV. It changed one case's Ehrlich–Schwoebel barriers by more, from +0.09 to -0.06 eV by a hop, and from -0.07 to -0.16 by exchange. Wider terraces weren't tried. "], "meanings": "An adsorption energy is from the clean slab and the free atom, and is negative where the atom binds. The terrace's hop runs along the step, between the first and second rows behind the edge's own. A barrier for descending counts from the lowest site at the brink, or from the terrace's if the brink has none. An Ehrlich–Schwoebel barrier is the descent's saddle less that of the terrace's hop. In an exchange the adatom takes the place of an atom of the edge, and pushes it out to the step's foot. Exchange on the terrace and along the foot isn't covered, though on some (100) faces it is the terrace's easier move.", "doubts": ["Some of these results are doubtful; see the notes after them."], "energies_eV": {"barrier for hopping on the terrace": {"PBEsol": 0.254, "r²SCAN+rVV10": 0.208, "RPBE": 0.206}, "barrier for hopping along the step's foot": {"PBEsol": 0.278, "r²SCAN+rVV10": 0.358, "RPBE": 0.203}, "barrier for descending by a hop": {"PBEsol": 0.516, "r²SCAN+rVV10": 0.5, "RPBE": 0.414}, "Ehrlich–Schwoebel barrier, by a hop": {"PBEsol": 0.227, "r²SCAN+rVV10": 0.372}, "barrier for descending by exchange": {"PBEsol": 0.524, "r²SCAN+rVV10": 0.435, "RPBE": 0.472}, "Ehrlich–Schwoebel barrier, by exchange": {"PBEsol": 0.235, "r²SCAN+rVV10": 0.307}, "energy at the step's foot, from the terrace": {"PBEsol": -0.747, "r²SCAN+rVV10": -0.746, "RPBE": -0.539}, "adsorption energy at the step's foot": {"PBEsol": -5.121, "r²SCAN+rVV10": -4.809, "RPBE": -3.828}}, "agreement_between_methods": ["The barrier for hopping along the step's foot spans 0.155 eV among these 3 methods, or 55% of their mean size.", "The adsorption energy at the step's foot spans 1.293 eV among these 3 methods, or 28% of their mean size.", "Of descent by a hop and descent by exchange, descent by a hop is lower in RPBE, while descent by exchange is lower in r²SCAN+rVV10, while the two lie within 0.02 eV in PBEsol.", "They agree on the sign of each energy that more than one of them gives."], "rates_per_second": {"about": "At 25, 100, 250 and 400 °C, for crossing one copy of that saddle from the site that its barrier counts from, by transition-state theory with no tunnelling or recrossing. Every method takes PBEsol's prefactors, which treat the adatom alone, on a held slab, as a quantum harmonic oscillator. The prefactors haven't been checked against measurements, and an error of 0.1 eV in a barrier changes a rate 49-fold at 25 °C and 5.6-fold at 400 °C.", "hopping on the terrace": {"prefactor": "3.2e12, 3.2e12, 3.2e12, 3.2e12 (from vibrations of 3.7, 4.5 and 7.0 THz at the site, and 5.4 and 6.9 THz across the saddle)", "PBEsol": "1.6e8, 1.2e9, 1.1e10, 4.0e10", "r²SCAN+rVV10": "9.7e8, 4.9e9, 3.1e10, 8.8e10", "RPBE": "1.0e9, 5.2e9, 3.3e10, 9.1e10", "fastest_over_slowest": "6.5, 4.4, 2.9, 2.3"}, "hopping along the step's foot": {"prefactor": "1.5e12, 1.5e12, 1.5e12, 1.5e12 (from vibrations of 2.2, 4.2 and 6.6 THz at the site, and 5.9 and 6.9 THz across the saddle)", "PBEsol": "2.9e7, 2.6e8, 3.1e9, 1.2e10", "r²SCAN+rVV10": "1.3e6, 2.1e7, 5.3e8, 3.1e9", "RPBE": "5.4e8, 2.7e9, 1.6e10, 4.5e10", "fastest_over_slowest": "4.2e2, 1.2e2, 31, 14"}, "descending by a hop": {"prefactor": "2.9e12, 2.9e12, 2.9e12, 2.9e12 (from vibrations of 3.7, 4.4 and 7.0 THz at the site, and 5.8 and 6.8 THz across the saddle)", "PBEsol": "5.5e3, 3.1e5, 3.1e7, 4.0e8", "r²SCAN+rVV10": "1.0e4, 5.2e5, 4.4e7, 5.3e8", "RPBE": "2.9e5, 7.5e6, 3.0e8, 2.3e9", "fastest_over_slowest": "53, 24, 9.6, 5.8"}, "descending by exchange": {"prefactor": "3.2e12, 3.2e12, 3.2e12, 3.2e12 (assumed to be that for hopping on the terrace, so these rates may be tenfold off or more)", "PBEsol": "4.4e3, 2.7e5, 2.8e7, 3.8e8", "r²SCAN+rVV10": "1.4e5, 4.2e6, 2.0e8, 1.8e9", "RPBE": "3.3e4, 1.3e6, 9.0e7, 9.3e8", "fastest_over_slowest": "32, 16, 7.2, 4.6"}}, "sites_and_saddles_in_PBEsol": {"terrace site": {"nearest_neighbours_A": "2 Pt at 2.36, 1 Pt at 2.40", "distance_beyond_the_edge's_row_A": -2.94, "height_over_the_edge's_row_A": 1.9, "most_displaced_atom_of_the_slab": "Pt, by 0.14 Å", "adatom's_Bader_charge_e": 0.53, "adatom's_Hirshfeld_moment_muB": 2.27, "cell's_moment_muB": 3.71, "change_in_the_work_function_eV": -0.48, "atoms_around_the_adatom_A": "Co 0.00 0.00 0.00; Pt 1.49 0.97 -1.55; Pt -1.49 0.97 -1.55; Pt 0.00 -1.40 -1.95; Pt 0.00 3.21 -1.35; Pt 2.79 -1.36 -2.01; Pt -2.79 -1.36 -2.01"}, "saddle on the terrace": {"energy_over_the_terrace_site_eV": 0.254, "nearest_neighbours_A": "1 Pt at 2.32, 1 Pt at 2.33", "distance_beyond_the_edge's_row_A": -3.41, "height_over_the_edge's_row_A": 1.88, "most_displaced_atom_of_the_slab": "Pt, by 0.19 Å", "adatom's_Bader_charge_e": 0.54, "adatom's_Hirshfeld_moment_muB": 2.27, "cell's_moment_muB": 3.32, "change_in_the_work_function_eV": -0.47, "adatom's_rough_share_of_the_motion_along_the_path": 0.91, "atoms_around_the_adatom_A": "Co 0.00 0.00 0.00; Pt 0.76 1.57 -1.54; Pt -0.81 -0.98 -1.95; Pt 2.01 -0.86 -1.80; Pt -2.05 1.36 -1.40; Pt 0.66 -3.19 -2.31; Pt -0.74 3.73 -1.26; Pt 3.48 1.43 -1.52; Pt 0.66 0.35 -4.00; Pt -3.52 -0.89 -1.91"}, "site at the brink": {"energy_over_the_terrace_site_eV": -0.035, "nearest_neighbours_A": "2 Pt at 2.36, 1 Pt at 2.41", "distance_beyond_the_edge's_row_A": -0.53, "height_over_the_edge's_row_A": 1.8, "most_displaced_atom_of_the_slab": "Pt, by 0.14 Å", "adatom's_Bader_charge_e": 0.47, "adatom's_Hirshfeld_moment_muB": 2.18, "cell's_moment_muB": 3.02, "change_in_the_work_function_eV": -0.45, "atoms_around_the_adatom_A": "Co 0.00 0.00 0.00; Pt 1.50 0.87 -1.60; Pt -1.50 0.87 -1.60; Pt 0.00 -1.48 -1.90; Pt -2.79 -1.47 -1.95; Pt 2.79 -1.47 -1.95; Pt 0.00 2.34 -3.39"}, "saddle of the descent by a hop": {"energy_over_the_terrace_site_eV": 0.482, "nearest_neighbours_A": "2 Pt at 2.30", "distance_beyond_the_edge's_row_A": 1.04, "height_over_the_edge's_row_A": 1.44, "most_displaced_atom_of_the_slab": "Pt, by 0.19 Å", "adatom's_Bader_charge_e": 0.47, "adatom's_Hirshfeld_moment_muB": 2.35, "cell's_moment_muB": 3.54, "change_in_the_work_function_eV": -0.42, "adatom's_rough_share_of_the_motion_along_the_path": 0.98, "atoms_around_the_adatom_A": "Co 0.00 0.00 0.00; Pt -1.56 -0.73 -1.52; Pt 1.56 -0.73 -1.52; Pt 0.00 0.74 -3.27; Pt 0.00 -2.96 -1.89; Pt -2.78 0.78 -3.35; Pt 2.79 0.78 -3.35"}, "saddle of the descent by exchange": {"energy_over_the_terrace_site_eV": 0.49, "nearest_neighbours_A": "1 Pt at 2.28, 2 Pt at 2.38", "distance_beyond_the_edge's_row_A": -0.74, "height_over_the_edge's_row_A": 1.18, "most_displaced_atom_of_the_slab": "Pt, by 1.19 Å, with its neighbours 1 Co at 2.28, 2 Pt at 2.56 Å", "adatom's_Bader_charge_e": 0.52, "adatom's_Hirshfeld_moment_muB": 2.2, "cell's_moment_muB": 3.58, "change_in_the_work_function_eV": -0.17, "adatom's_rough_share_of_the_motion_along_the_path": 0.42, "atoms_around_the_adatom_A": "Co 0.00 0.00 0.00; Pt -0.03 2.12 -0.85; Pt 1.43 -1.36 -1.32; Pt -1.46 -1.35 -1.32; Pt 2.68 0.99 -0.97; Pt -2.72 0.99 -0.97; Pt -0.02 0.07 -3.27; Pt -0.02 -3.62 -1.70; Pt 1.44 2.47 -2.92; Pt -1.48 2.47 -2.93"}, "site at the step's foot": {"energy_over_the_terrace_site_eV": -0.747, "nearest_neighbours_A": "1 Pt at 2.41, 4 Pt at 2.56", "distance_beyond_the_edge's_row_A": 2.32, "height_over_the_edge's_row_A": -0.15, "most_displaced_atom_of_the_slab": "Pt, by 0.27 Å", "adatom's_Bader_charge_e": 0.54, "adatom's_Hirshfeld_moment_muB": 2.18, "cell's_moment_muB": 3.42, "change_in_the_work_function_eV": -0.1, "atoms_around_the_adatom_A": "Co 0.00 0.00 0.00; Pt 0.00 -0.83 -2.26; Pt 1.38 1.53 -1.53; Pt 1.38 -2.15 -0.23; Pt -1.38 1.52 -1.53; Pt -1.38 -2.15 -0.23; Pt 2.80 -0.73 -2.04; Pt -2.80 -0.73 -2.04; Pt 0.00 3.85 -1.27"}, "saddle along the step's foot": {"energy_over_the_terrace_site_eV": -0.47, "nearest_neighbours_A": "1 Pt at 2.35, 1 Pt at 2.36, 2 Pt at 2.56", "distance_beyond_the_edge's_row_A": 2.27, "height_over_the_edge's_row_A": -0.14, "most_displaced_atom_of_the_slab": "Pt, by 0.14 Å", "adatom's_Bader_charge_e": 0.57, "adatom's_Hirshfeld_moment_muB": 2.28, "cell's_moment_muB": 3.32, "change_in_the_work_function_eV": -0.18, "adatom's_rough_share_of_the_motion_along_the_path": 0.83, "atoms_around_the_adatom_A": "Co 0.00 0.00 0.00; Pt 0.00 -2.35 -0.16; Pt 0.00 1.66 -1.67; Pt 1.40 -0.73 -2.01; Pt -1.40 -0.73 -2.01; Pt 2.78 -2.27 -0.24; Pt -2.78 -2.27 -0.24; Pt 2.78 1.60 -1.68; Pt -2.78 1.60 -1.68; Pt 0.00 -3.18 -2.67"}}, "clean_surface": {"work_function_eV": {"PBEsol": 5.6, "r²SCAN+rVV10": 5.59, "RPBE": 5.34}, "largest_Hirshfeld_moment_of_an_atom_muB": {"PBEsol": 0.0, "r²SCAN+rVV10": 0.35, "RPBE": 0.0}}, "free_atom": {"moment_muB": {"PBEsol": 3.0, "r²SCAN+rVV10": 3.0, "RPBE": 3.0}}, "notes_on_the_results": {"doubts": ["For the clean slab, the program warned in RPBE that it couldn't rule out a lower magnetic state.", "The clean slab is magnetic in r²SCAN+rVV10 (up to 0.35 μB on an atom), but not in PBEsol and RPBE. That magnetism may be an error of the functional, which its values then carry."]}, "run_times": ["r²SCAN+rVV10 relaxation of a bulk metal in the DFT code (1 atoms): 10 s on 8 vCPUs (AMD EPYC).", "r²SCAN+rVV10 relaxation of a clean slab (96 atoms): 3,255 s on 16 vCPUs (AMD EPYC).", "PBEsol relaxation of a bulk metal in the DFT code (1 atoms): 7 s on 8 vCPUs (AMD EPYC).", "PBEsol relaxation of a clean slab, 2 runs (96 atoms): 137 to 415 s each on 16 vCPUs (AMD EPYC).", "search for sites and paths on the learned potential PET-OMat-S v1.0.0 (97 atoms): 172 s on 8 vCPUs (Intel Xeon).", "PBEsol single points that steer the search in the DFT code, 9 runs (97 atoms): 178 to 630 s each on 16 vCPUs (AMD EPYC, AMD EPYC 9755, Intel Xeon, Intel Xeon 6975P-C).", "search for sites and paths on the learned potential PET-OMat-S v1.0.0, corrected to the DFT points so far, 4 runs (97 atoms): 219 to 287 s each on 8 vCPUs (AMD EPYC).", "PBEsol points that settle a minimum, and its search for lower states, in the DFT code, 5 runs (97 atoms): 483 to 1,433 s each on 16 vCPUs (AMD EPYC, AMD EPYC 9755, Intel Xeon, Intel Xeon Platinum 8175M).", "PBEsol points that settle a saddle, and its search for lower states, in the DFT code, 4 runs (97 atoms): 969 to 1,239 s each on 16 vCPUs (AMD EPYC, Intel Xeon, Intel Xeon 6975P-C).", "PBEsol single point of a clean slab, with the search for lower states, in the DFT code (96 atoms): 382 s on 16 vCPUs (AMD EPYC).", "PBEsol states of a free atom in the DFT code (1 atoms): 26 s on 8 vCPUs (AMD EPYC).", "PBEsol single points for the adatom's vibrations in the DFT code, 6 runs (97 atoms): 975 to 2,032 s each on 16 vCPUs (AMD EPYC, AMD EPYC 9755, Intel Xeon, Intel Xeon 6975P-C).", "r²SCAN+rVV10 single point of a clean slab, with the search for lower states, in the DFT code (96 atoms): 2,962 s on 16 vCPUs (AMD EPYC).", "r²SCAN+rVV10 states of a free atom in the DFT code (1 atoms): 275 s on 8 vCPUs (AMD EPYC).", "r²SCAN+rVV10 points that settle a minimum, and its search for lower states, in the DFT code, 3 runs (97 atoms): 2,169 to 6,932 s each on 32 vCPUs (AMD EPYC 9755, Intel Xeon).", "r²SCAN+rVV10 points that settle a saddle, and its search for lower states, in the DFT code, 4 runs (97 atoms): 2,756 to 9,801 s each on 32 vCPUs (AMD EPYC, AMD EPYC 9755, Intel Xeon).", "RPBE relaxation of a bulk metal in the DFT code (1 atoms): 8 s on 8 vCPUs (AMD EPYC).", "RPBE relaxation of a clean slab, 2 runs (96 atoms): 187 to 917 s each on 16 vCPUs (AMD EPYC).", "RPBE single point of a clean slab, with the search for lower states, in the DFT code (96 atoms): 1,098 s on 16 vCPUs (AMD EPYC).", "RPBE states of a free atom in the DFT code (1 atoms): 30 s on 8 vCPUs (AMD EPYC).", "RPBE points that settle a minimum, and its search for lower states, in the DFT code, 3 runs (97 atoms): 697 to 984 s each on 16 vCPUs (AMD EPYC, Intel Xeon).", "RPBE points that settle a saddle, and its search for lower states, in the DFT code, 4 runs (97 atoms): 691 to 2,127 s each on 16 vCPUs (AMD EPYC, Intel Xeon, Intel Xeon 6975P-C)."]}